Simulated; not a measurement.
{"formula": "LaMg2SnN", "space_group": "P4/mmm", "property": "relaxed structure and formation energy", "method": {"name": "r²SCAN", "program": "dft", "known_error": "On compounds other than oxides and halides in our tests, it missed measured formation enthalpies by 0.06 eV per atom and volumes by 1.6% on average. Its competing phases and elements may have used any of our builds. Put on one zero, their energies agreed within 0.13 meV per atom in nine of ten, but about one magnetic run in fifty ended in another state."}, "notes": ["A learned potential took the relaxation's first steps, and DFT finished it. No distortion of lower symmetry was looked for, except any that an order of spins or orbitals brings, so the crystal may be unstable against one.", "The values with spin–orbit coupling rest on a further run, with no atom moved. All the others leave it out.", "The hull is built from a list of measured and predicted phases of these elements, in the same method. Most of those were relaxed by a learned potential and then loosely by DFT, which in a few left the potential's cell as it was.", "The states at the Fermi level are averaged over about 0.1 eV.", "Our list of phases has no other structure of this formula, so none was compared."], "structure": {"cell": {"a": 4.56, "c": 4.985}, "sites": [["La", "1a", 0, 0, 0], ["Mg", "2e", 0, 0.5, 0.5], ["Sn", "1c", 0.5, 0.5, 0], ["N", "1b", 0, 0, 0.5]], "relaxed_in": "r²SCAN", "before_relaxation": {"source": "a calculated one from the Alexandria database", "space_group": "P4/mmm", "cell": {"a": 4.58, "c": 4.99}, "sites": [["La", "1a", 0, 0, 0], ["Mg", "2e", 0, 0.5, 0.5], ["Sn", "1c", 0.5, 0.5, 0], ["N", "1b", 0, 0, 0.5]]}}, "values": {"formation_energy_eV_per_atom": -0.767, "energy_above_hull_meV_per_atom": 96, "cohesive_energy_eV_per_atom": 3.85, "band_gap_eV": 0.0, "states_at_fermi_level_per_eV_per_atom": 0.07, "unenhanced_sommerfeld_coefficient_mJ_per_K2_per_mol_of_atoms": 0.16, "density_g_per_cm3": 5.13, "volume_Å3_per_atom": 20.73, "magnetic_order": "none", "formation_energy_with_spin_orbit_eV_per_atom": -0.769, "band_gap_with_spin_orbit_eV": 0.0, "states_at_fermi_level_with_spin_orbit_per_eV_per_atom": 0.06, "dimensions_of_bonding": 3, "is_polar": false, "nearest_neighbours_Å": {"Mg–N": 2.28, "La–N": 2.49, "La–Sn": 3.22}, "neighbours": {"La": "2 N at 2.49 Å (180° apart), 4 Sn at 3.22 Å and 8 Mg at 3.38 Å", "Mg": "2 N at 2.28 Å (180° apart), 4 Mg at 3.22 Å, 4 La at 3.38 Å and 4 Sn at 3.38 Å", "Sn": "4 La at 3.22 Å and 8 Mg at 3.38 Å [cuboctahedron]", "N": "4 Mg at 2.28 Å and 2 La at 2.49 Å [NMg₄La₂ octahedron, uneven bonds]"}, "lowest_mixture_of_other_formulas": [{"formula": "Mg3N2", "space_group": "Ia-3", "share_of_atoms": 0.375, "formation_energy_eV_per_atom": -0.922, "structure_is_from": "the Materials Project"}, {"formula": "La4Mg5Sn6", "space_group": "Cmc2_1", "share_of_atoms": 0.375, "formation_energy_eV_per_atom": -0.69, "structure_is_from": "Alexandria"}, {"formula": "LaMgSn", "space_group": "I4/mmm", "share_of_atoms": 0.15, "formation_energy_eV_per_atom": -0.706, "structure_is_by_analogy": true}, {"formula": "LaN", "space_group": "I4mm", "share_of_atoms": 0.1, "formation_energy_eV_per_atom": -1.531, "structure_is_from": "our own calculations"}], "energy_above_that_mixture_meV_per_atom": 96}, "notes_on_the_results": {"notes": ["The formation energy is relative to double hcp La, hcp Mg, grey Sn and N₂ molecules.", "The LaN in the mixture lies 12 meV per atom below a measured form, which is in space group Fm-3m (COD 1537959).", "No moments survive from a start with parallel spins.", "It has no gap, as the valence and conduction bands overlap, by at least 0.62 eV.", "With spin–orbit coupling it has no gap, as the valence and conduction bands overlap by at least 0.42 eV. Without it there is none, as they overlap by at least 0.62 eV. The two overlaps come from different k-points, so a change in them needn't all be the coupling's."]}, "run_times": {"relaxation_and_ground_state": ["The learned potential PET-MAD, first guess at the structure, which DFT may not use (5 atoms): 15 s on 4 vCPUs (AMD EPYC).", "r²SCAN single point, 4 runs (5 atoms): from 6 s (810 k-points) to 24 s (5×5×5 k-mesh, spin-polarised) on 4 vCPUs (Intel Xeon), summing to 44 s.", "r²SCAN relaxation (5 atoms, 360 k-points, 4 steps): 8 s on 4 vCPUs (Intel Xeon).", "r²SCAN single point with band energies, 2 runs (5 atoms, 432 k-points): 8 s (bands at 207 k-points) and 15 s (bands at 7 k-points) on 4 vCPUs (Intel Xeon).", "r²SCAN single point with band energies (5 atoms, 432 k-points, bands at 612 k-points): 6 s on 16 vCPUs (Intel Xeon).", "r²SCAN single point with density of states (5 atoms, 216 k-points, 1,728-point k-mesh for the density of states): 12 s on 4 vCPUs (Intel Xeon).", "r²SCAN+SOC single point with density of states (5 atoms, 216 k-points, 1,728-point k-mesh for the density of states): 29 s on 16 vCPUs (Intel Xeon).", "r²SCAN+SOC single point with band energies (5 atoms, 216 k-points, bands at 11 k-points): 15 s on 4 vCPUs (Intel Xeon).", "Together these used 17 vCPU-minutes."]}}